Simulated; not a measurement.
{"formula": "Rb3UCl6", "space_group": "P2_1/c", "property": "band gap", "method": {"name": "HSE06, without phonons or spin–orbit coupling", "program": "dft", "known_error": "We have no test on such magnets, and in our tests on four magnetic dioxides of actinides HSE06 missed the measured gap by 0.3 eV on average."}, "notes": ["Spin–orbit coupling, which is left out, splits a partly filled f shell, and may change this gap markedly.", "Coordinates of k are in the reciprocal axes of the conventional cell.", "The remaining notes are on the crystal's structure and ground state.", "The ground state's moments on uranium are the spins alone, without the orbital moments that spin–orbit coupling brings. The real moments on uranium, and their order, may be quite different, or they may vanish.", "r²SCAN+U can choose the wrong magnetic order, or give one to a crystal that really has none."], "caution": "The crystal's structure or ground state is in some doubt; see the notes after the results.", "values": {"band_gap_eV": 2.98, "gap_type": "direct", "valence_top_at": "Γ", "conduction_bottom_at": "Γ", "least_direct_gap_eV": 2.98, "band_gap_with_spin_orbit_eV": null, "sizes_of_the_largest_moments_within_atomic_spheres_μB": {"U": 2.72}}, "structure": {"cell": {"a": 7.773, "b": 8.338, "c": 13.265, "beta": 123.41}, "sites": [["Rb", "2a", 0, 0, 0], ["Rb", "4e", 0.2119, 0.0733, 0.7409], ["U", "2d", 0.5, 0, 0.5], ["Cl", "4e", 0.1585, 0.1769, 0.4472], ["Cl", "4e", 0.2529, 0.7264, 0.4206], ["Cl", "4e", 0.4017, 0.0632, 0.2689]], "relaxed_in": "r²SCAN+U (U = 1 eV on uranium)", "starting_structure": "a calculated one from the Alexandria database"}, "ground_state": {"method": "r²SCAN+U", "program": "dft", "energy_above_hull_meV_per_atom": 20, "band_gap_eV": 2.51, "band_gap_with_spin_orbit_eV": 2.25, "magnetic_order": "ferromagnetic", "kind_of_order_is_decided_in_this_method": false}, "notes_on_the_results": {"notes": ["Both edges belong to the majority spin.", "The valence bands are as high at the zone-boundary point k = (0.5, 0, 0), to within 0.01 eV.", "HSE06 with spin–orbit coupling isn't set up here for magnets. The change that the coupling makes in r²SCAN+U would leave a gap of 2.72 eV, but what it does to this partly filled shell there needn't hold in HSE06.", "The remaining notes are on the crystal's structure and ground state.", "The magnetic order is undecided, since the lowest states are too close to rank with confidence. The spins lie 7.8 Å or more apart and hardly couple, so they would be paramagnetic at all but the lowest temperatures."]}, "run_times": {"this_property": ["HSE06 single point with band energies, 2 runs (20 atoms, 12 k-points, bands at 7 k-points, spin-polarised): 7.5 to 12 min each on 32 vCPUs (Intel Xeon).", "PBEsol+U single point, 2 runs (20 atoms, 4 k-points, spin-polarised): 44 s to 6.5 min each on 4 vCPUs (Intel Xeon).", "PBEsol+U search for the lowest filling of the orbitals (20 atoms, 4 k-points, spin-polarised, light settings): 7.2 min on 4 vCPUs (Intel Xeon).", "Together these used 11 vCPU-hours."]}}